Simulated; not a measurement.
{"formula": "NiHf4S8", "space_group": "C2/m", "property": "relaxed structure and formation energy", "method": {"name": "r²SCAN", "program": "dft", "known_error": "On magnetic metals in our tests, it missed measured formation enthalpies by 0.08 eV per atom and volumes by 2% on average. Its competing phases and elements may have used any of our builds. Put on one zero, their energies agreed within 0.13 meV per atom in nine of ten, but about one magnetic run in fifty ended in another state."}, "notes": ["A learned potential took the relaxation's first steps, and DFT finished it. No distortion of lower symmetry was looked for, except any that an order of spins or orbitals brings, so the crystal may be unstable against one.", "The values with spin–orbit coupling rest on a further run, with no atom moved and the spins started along c. All the others leave it out.", "The hull is built from a list of measured and predicted phases of these elements, in the same method. Most of those were relaxed by a learned potential and then loosely by DFT, which in a few left the potential's cell as it was.", "In our tests the cohesive energies of 22 transition metals missed by 0.4 eV per atom on average, and a compound carries its elements' errors in proportion.", "The states at the Fermi level are averaged over about 0.1 eV.", "A label such as Hf1 counts that element's sites, in the structure's order.", "Our list of phases has no other structure of this formula, so none was compared.", "Without a U, r²SCAN can turn an insulating sulfide or selenide with moments into a metal, as r²SCAN did GaV₄S₈ in our tests, though most such metals had no gap in HSE06 either.", "r²SCAN can give a metal moments that are too large, or that the real one lacks, and can choose the wrong order."], "values": {"formation_energy_eV_per_atom": -1.604, "energy_above_hull_meV_per_atom": 62, "cohesive_energy_eV_per_atom": 5.74, "band_gap_eV": 0.0, "states_at_fermi_level_per_eV_per_atom": 0.25, "unenhanced_sommerfeld_coefficient_mJ_per_K2_per_mol_of_atoms": 0.6, "density_g_per_cm3": 6.59, "volume_Å3_per_atom": 19.95, "magnetic_order": "antiferromagnetic", "kind_of_order_is_decided_in_this_method": true, "net_moment_μB_per_formula_unit": 0.0, "formation_energy_with_spin_orbit_eV_per_atom": -1.601, "band_gap_with_spin_orbit_eV": 0.0, "states_at_fermi_level_with_spin_orbit_per_eV_per_atom": 0.25, "dimensions_of_bonding": 3, "is_polar": false, "nearest_neighbours_Å": {"Ni–S": 2.47, "Hf–S": 2.5}, "neighbours": {"Ni": "6 S at 2.47 Å and 2 Hf at 3.01 Å [NiS₆ octahedron]", "Hf1": "6 S (2 at 2.53 and 4 at 2.56 Å) [HfS₆ octahedron]", "Hf2": "6 S at 2.50 to 2.57 Å and 1 Ni at 3.01 Å [HfS₆ octahedron, angles 85 to 95°]", "S1": "1 Ni at 2.47 Å and 3 Hf at 2.56 Å", "S2": "3 Hf (1 at 2.50 and 2 at 2.53 Å)", "S3": "1 Ni at 2.47 Å and 3 Hf (1 at 2.53, 1 at 2.56 and 1 at 2.57 Å)"}, "shortest_distances_of_other_pairs_Å": {"Hf–Hf": 3.57}, "lowest_mixture_of_other_formulas": [{"formula": "HfS2", "space_group": "P-3m1", "share_of_atoms": 0.923, "formation_energy_eV_per_atom": -1.804, "structure_is_from": "the Materials Project"}, {"formula": "Ni", "share_of_atoms": 0.077}], "energy_above_that_mixture_meV_per_atom": 62}, "structure": {"cell": {"a": 11.587, "b": 7.204, "c": 8.461, "beta": 132.75}, "sites": [["Ni", "2a", 0, 0, 0], ["Hf", "4h", 0, 0.2525, 0.5], ["Hf", "4i", 0.2605, 0, 0.0014], ["S", "4i", 0.0361, 0, 0.3235], ["S", "4i", 0.4533, 0, 0.6636], ["S", "8j", 0.2045, 0.2417, 0.1659]], "relaxed_in": "r²SCAN", "before_relaxation": {"source": "a guess, made by putting other elements into another crystal's structure, and relaxing or resizing it with learned potentials", "space_group": "C2/m", "cell": {"a": 11.529, "b": 7.195, "c": 8.473, "beta": 132.8}, "sites": [["Ni", "2a", 0, 0, 0], ["Hf", "4h", 0, 0.2533, 0.5], ["Hf", "4i", 0.261, 0, 0.0021], ["S", "4i", 0.0363, 0, 0.3258], ["S", "4i", 0.4523, 0, 0.6617], ["S", "8j", 0.2035, 0.2415, 0.1647]]}}, "notes_on_the_results": {"notes": ["Through its 6 S, Ni shares faces with 2 Hf, and corners with 12 Hf. Through its 6 S, Hf1 shares edges with 6 Hf, and corners with 4 Ni. Through its 6 S, Hf2 shares a face with 1 Ni, edges with 6 Hf, and corners with 2 Ni.", "The formation energy is relative to ferromagnetic fcc Ni, hcp Hf and orthorhombic S₈.", "The relaxed crystal is itself among the listed phases, one built by analogy with a form of NiTi₄S₈."]}, "run_times": {"relaxation_and_ground_state": ["The learned potential PET-OMat, first guess at the structure, which DFT may not use (13 atoms): 9 s on 4 vCPUs (Intel Xeon).", "r²SCAN single point, 2 runs (13 atoms): 14 s (5×5×5 k-mesh, light settings) and 19 s (32 k-points, spin-polarised) on 4 vCPUs (AMD EPYC).", "r²SCAN single point, 11 runs (spin-polarised): from 10 s (13 atoms, 5×5×5 k-mesh, light settings) to 1.9 min (52 atoms, 48 k-points, light settings) on 16 vCPUs (AMD EPYC), summing to 6.2 min.", "r²SCAN relaxation (13 atoms, 180 k-points, spin-polarised, 6 steps): 34 s on 16 vCPUs (AMD EPYC).", "r²SCAN single point (26 atoms, 72 k-points, spin-polarised, light settings): 35 s on 16 vCPUs (AMD EPYC).", "r²SCAN single point with band energies (26 atoms, 180 k-points, bands at 160 k-points, spin-polarised): 2.0 min on 16 vCPUs (AMD EPYC).", "r²SCAN single point with density of states (26 atoms, 36 k-points, 288-point k-mesh for the density of states, spin-polarised): 64 s on 16 vCPUs (AMD EPYC).", "r²SCAN+SOC single point with density of states (26 atoms, 36 k-points, 288-point k-mesh for the density of states): 3.7 min on 16 vCPUs (AMD EPYC).", "Together these used 3.8 vCPU-hours."]}}